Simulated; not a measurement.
{"formula": "La2YMgC", "space_group": "P4/mmm", "property": "electric field gradients and quadrupole couplings", "method": {"name": "r²SCAN", "program": "dft", "known_error": "In our tests on 74 crystals, 83 quadrupole couplings of various elements lay typically 10% from the measured ones, and within 25% four times in five, though small ones can be far off."}, "notes": ["The gradients are for atoms at rest. Vzz is the tensor's principal value of largest size. A coupling is the size of eQVzz/h, for the isotope's tabulated quadrupole moment Q (Stone, IAEA, INDC(NDS)-0833, 2021)."], "caution": "Some of these results are doubtful; see the notes after them.", "structure": {"cell": {"a": 5.365, "c": 4.916}, "sites": [["La", "2e", 0, 0.5, 0.5], ["Y", "1a", 0, 0, 0], ["Mg", "1c", 0.5, 0.5, 0], ["C", "1b", 0, 0, 0.5]], "relaxed_in": "r²SCAN", "starting_structure": "a calculated one from the Alexandria database"}, "values": {"sites": {"La": {"Vzz_1e21_V_per_m2": -32.0, "asymmetry": 0.13, "Vzz_axis": "at right angles to c (towards a neighbouring C)", "isotope": "139La", "quadrupole_coupling_size_MHz": 159, "highest_NQR_line_MHz": 34.1}, "Y": {"Vzz_1e21_V_per_m2": -25.9, "asymmetry": 0.0}, "Mg": {"Vzz_1e21_V_per_m2": 1.18, "asymmetry": 0.0, "isotope": "25Mg", "quadrupole_coupling_size_MHz": 5.66, "highest_NQR_line_MHz": 1.7}, "C": {"Vzz_1e21_V_per_m2": -0.2, "asymmetry": 0.0}}}, "ground_state": {"method": "r²SCAN", "program": "dft", "energy_above_hull_meV_per_atom": 70, "magnetic_order": "none"}, "notes_on_the_results": {"notes": ["Among the atoms of La, Vzz lies along 2 different directions.", "At Y, Mg and C, a coarser mesh of k-points may change the gradient by up to a quarter, or by 0.04 × 10²¹ V/m² where it is small."]}, "run_times": {"this_property": ["r²SCAN single point with electric field gradients, 2 runs (5 atoms): 14 s (1,296 k-points) and 23 s (2,662 k-points) on 4 vCPUs (AMD EPYC)."]}}